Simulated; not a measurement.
{"title": "Diffusion of Be through HfB₂, by Hf vacancies", "series": ["Be in conducting borides, oxides and phosphides, on a metal's site", "Guests in HfB₂, on the Hf site"], "method": "Plane-wave PAW DFT in our DFT code, in a neutral periodic cell of the ideal crystal, of fixed size, at 0 K, with no zero-point energy or spin–orbit coupling. The learned potential PET-OMat-S 1.0 proposed starting structures, and gives none of the values. r²SCAN relaxed them with quicker settings: a 2×2×2 k-mesh, a smearing of 0.2 eV, coarser grids, larger cores for a host's late metals, and plane waves that fade out around 390 eV. r²SCAN's energies are single points at those structures, on a 5×5×5 mesh (interpolated from a coarser one) with that cutoff at 390 eV and a search for lower electronic and magnetic states, and are extrapolated from a smearing of 0.1 eV to none. PBEsol, RPBE and optB86b-vdW gave single points on the coarse mesh, with spin only where r²SCAN has moments and with those structures stretched to each one's own lattice, and take r²SCAN's correction for the mesh.", "search": "The potential found 13 forms and tried 89 paths between them. r²SCAN then made 19 relaxations, screened the saddles that could matter by single points, and made 8 climbing-image elastic bands, from bent starts. No saddle's vibrations were calculated. The search allows one vacancy, within 5.7 Å of the guest, and at most one host atom on a wrong site, so it leaves out clusters of vacancies. This is diffusion through the perfect lattice, while in a real film grain boundaries are often much faster.", "definitions": "The migration barrier is the highest saddle of the lowest path found on which the guest can travel without end, over the defect's lowest form. The pair has to travel as a whole, so the vacancy must also get round the guest, or leave it and come back. A binding energy is positive where the two attract. The activation energies are the highest saddle over the lone guest on its site, with and without the cost of making the vacancy, and hold at low temperature while few guests are paired. But where a vacancy costs less than the binding energy, most guests on these sites are paired in equilibrium, so the one with equilibrium vacancies counts from the pair, and equals the migration barrier. Clusters aren't allowed for. A guest that prefers another sort of site has to pay that difference too. A removed host atom goes to a reservoir at either of two limits. Each is where the host meets that pure element (hexagonal close-packed Hf; α-rhombohedral B) or, if that comes first, where the other element's vacancies cost nothing. Each method has its own limits, which are named as in r²SCAN. These are outer bounds, which ignore antisites, the host's other compounds and any that the guest would form. A relaxation volume is by how much the defect would swell the crystal at a fixed shape (which the bulk modulus also assumes), and directions are on the conventional cell's three axes.", "known_errors": "Against measurements, the main method's activation energies with equilibrium vacancies, taken at a pure element's chemical potential or midway between the two and not at these records' narrower limits, were 51% off on average (2.25 eV, and at worst 101% too high, for Mo in MoSi₂) for 10 cases in TiC, ZrC, NbC, NiAl, MoSi₂, TiSi₂, CoSi₂ and TiN, and 9 were too high. That misses our mark for the values. The other functionals erred alike. The cell's size and the search's limits explain a part. The rest, which wasn't tested, is probably that real samples are off stoichiometry, and diffuse by clusters of defects or along boundaries. So diffusion in a real film may be many decades faster. The barrier wasn't checked apart from the other terms. In tests, a final mesh 1.6 times as dense moved 9 barriers by 0.01 eV on average (0.4% of their size, and 0.03 eV at most), and 21 vacancies' formation energies by 0.03 eV on average (1.4% of their size, and 0.13 eV at most). Cells of twice the size moved 14 barriers by 0.09 eV on average (3.0% of their size, and 0.39 eV at most), and 12 vacancies' formation energies by 0.07 eV on average (2.3% of their size, and 0.29 eV at most). VASP in our DFT code's place moved 7 barriers by 0.01 eV on average (0.3% of their size, and 0.02 eV at most), and 4 vacancies' formation energies by 0.01 eV on average (0.3% of their size, and 0.02 eV at most). The search can miss a lower path or form. Of 53 routes that a test searched again, twice as hard and with other potentials, 4 ended with a saddle or a resting form over 0.1 eV lower, and 2 with one that much higher, by up to 23% of the barrier. Binding energies are less sure in proportion. The denser mesh moved 7 of them by 0.03 eV on average (9% of their size, and 0.06 eV at most), and the larger cells moved 10 by 0.04 eV (10%, and 0.14 eV at most).", "doubts": ["Some of these results are doubtful; see the notes after them."], "host": {"name": "HfB₂", "structure": "AlB₂ type", "space_group": "P6/mmm (191)", "r²SCAN lattice constants, Å": [3.137, 3.137, 3.479], "r²SCAN bulk modulus, GPa": 258, "supercell": "192 sites, at least 12.55 Å from their images", "formation energy, eV per atom": {"r²SCAN": -1.07, "PBEsol": -1.08, "RPBE": -0.98, "optB86b-vdW": -1.04}, "r²SCAN mean Bader charges, e": {"Hf": 1.7, "B": -0.85}, "r²SCAN chemical potentials, in eV from the pure elements'": {"Hf-rich": {"Hf": 0.0, "B": -1.6}, "B-rich": {"Hf": -3.21, "B": 0.0}}}, "values": {"migration barrier, eV": {"r²SCAN": 4.93, "PBEsol": 4.89, "RPBE": 4.66, "optB86b-vdW": 4.81}, "vacancy's formation energy, eV": {"against pure Hf": {"r²SCAN": 4.62, "PBEsol": 5.1, "RPBE": 4.33, "optB86b-vdW": 4.76}, "Hf-rich": {"r²SCAN": 4.62, "PBEsol": 5.1, "RPBE": 4.33, "optB86b-vdW": 4.76}, "B-rich": {"r²SCAN": 1.41, "PBEsol": 1.86, "RPBE": 1.39, "optB86b-vdW": 1.63}}, "activation energy with equilibrium vacancies, eV": {"Hf-rich": {"r²SCAN": 9.32, "PBEsol": 9.92, "RPBE": 8.78, "optB86b-vdW": 9.36}, "B-rich": {"r²SCAN": 6.11, "PBEsol": 6.68, "RPBE": 5.85, "optB86b-vdW": 6.24}}, "binding energy of the lowest pair, eV": {"r²SCAN": 0.23, "PBEsol": 0.07, "RPBE": 0.21, "optB86b-vdW": 0.21}, "activation energy at a fixed concentration of vacancies, eV": {"r²SCAN": 4.69, "PBEsol": 4.82, "RPBE": 4.45, "optB86b-vdW": 4.6}, "r²SCAN binding energy of a pair 5.43 Å apart, partly with the quicker settings, eV": -0.43, "the path's highest hop that moves the guest": {"in which": "an atom of Hf moves 3.05 Å and the guest moves 1.57 Å", "its top over the lowest pair, eV": {"r²SCAN": 4.93, "PBEsol": 4.89, "RPBE": 4.66, "optB86b-vdW": 4.81}}, "directions": "That barrier is for travel within the (0 0 1) plane or any equivalent. No way in all three dimensions was established. A vacancy that goes further than 5.7 Å from the guest wasn't tried, and might open more directions at that barrier.", "agreement": "r²SCAN, PBEsol, RPBE and optB86b-vdW put the migration barrier from 4.66 to 4.93 eV, a spread of 5% of r²SCAN's value."}, "rates": {"about": "Each is log₁₀ of a rate in s⁻¹, as ν exp(−E/kT) with that functional's energy. ν is 3.8 THz, the frequency in a sine-shaped well of the limiting hop's r²SCAN height, length and mass. That leaves out the entropy and the number of equivalent hops, which can add two or more decades, and an error of 0.1 eV is 0.75 decades at 400 °C.", "one pair's passages over the highest saddle": {"100 °C": {"r²SCAN": -53.9, "PBEsol": -53.5, "RPBE": -50.4, "optB86b-vdW": -52.4}, "400 °C": {"r²SCAN": -24.3, "PBEsol": -24.0, "RPBE": -22.3, "optB86b-vdW": -23.5}, "800 °C": {"r²SCAN": -10.6, "PBEsol": -10.4, "RPBE": -9.3, "optB86b-vdW": -10.0}}}, "the lowest form, in r²SCAN": {"form": "The guest lies off the sites, 1.57 Å from the nearest. Empty sites: Hf (1.6 Å from the guest), Hf (1.6 Å from the guest).", "guest's nearest atoms' distances, Å": {"B": [1.93, 1.93, 1.93, 1.93]}, "guest's Bader charge, e": 1.61, "guest's Bader volume, Å³": 2.4, "guest's moment, μB": 0.0, "relaxation volume, Å³": -4.6, "atoms around the guest (x y z from it, Å)": "B 0.77 -0.45 1.71; B 0.77 -0.45 -1.71; B -0.78 0.45 1.71; B -0.78 0.45 -1.71; Hf 2.31 -1.34 0.00; Hf -2.31 1.33 0.00; B -0.76 2.25 1.73; B -0.76 2.25 -1.73; B 2.33 0.47 1.73; B 2.33 0.47 -1.73; B 0.76 -2.26 -1.73; B 0.76 -2.26 1.73; B -2.33 -0.47 1.73; B -2.33 -0.47 -1.73"}, "the highest saddle, in r²SCAN": {"on a hop in which": "an atom of Hf moves 3.05 Å and the guest moves 1.57 Å", "guest's nearest atoms' distances, Å": {"B": [2.06, 2.06, 2.25, 2.25, 2.38, 2.38], "Hf": [2.53, 2.62]}, "guest's Bader charge, e": 1.48, "guest's Bader volume, Å³": 3.1, "guest's moment, μB": 0.0, "relaxation volume, Å³": -1.4, "atoms around the guest (x y z from it, Å)": "B -0.92 -0.64 1.73; B -0.92 -0.64 -1.73; B -0.88 1.14 1.73; B -0.88 1.14 -1.73; B 0.64 -1.50 1.73; B 0.64 -1.50 -1.74; Hf -2.51 0.27 0.00; Hf -0.92 -2.45 0.00; Hf 2.50 1.17 0.00; B 0.73 2.04 1.74; B 0.73 2.04 -1.74; B 2.22 -0.58 1.79; B 2.22 -0.58 -1.79; Hf -0.80 2.91 0.00; Hf 2.21 -2.30 0.00; B 2.23 1.18 2.11; B 2.23 1.18 -2.11; B -2.50 -1.55 1.74; B -2.50 -1.55 -1.74"}, "path": {"about": "Energies here are r²SCAN's with the quicker settings, over form A, which is the lowest with the final ones. These hops can be repeated without end, and each round advances the guest by 1.57 Å along [1 0 0] on average.", "forms": {"A": {"energy, eV": 0.0, "form": "The guest lies off the sites, 1.57 Å from the nearest. Empty sites: Hf (1.6 Å from the guest), Hf (1.6 Å from the guest)."}}, "hops": [{"from": "A", "to": "A", "in which": "an atom of Hf moves 3.05 Å and the guest moves 1.57 Å", "top, eV": 4.92}]}, "notes_on_the_results": {"doubts": ["In r²SCAN the guest and a vacancy on the Hf sites still repel by 0.43 eV when 5.43 Å apart. If that comes from the cell's size, that site's solution, binding and activation energies are off by up to as much."]}, "run_times": ["r²SCAN relaxation of the perfect supercell, in our DFT code (192 atoms): 156 s on 16 vCPUs (AMD EPYC).", "r²SCAN single points at the full cutoff, on the fine mesh with a search for lower electronic states, and on the coarse mesh, in our DFT code, 2 runs (191 to 192 atoms): 618 to 820 s each on 32 vCPUs (AMD EPYC, Intel Xeon).", "single points in PBEsol, RPBE, optB86b-vdW, in our DFT code, 2 runs (191 to 192 atoms): 311 to 330 s each on 8 vCPUs (AMD EPYC).", "relaxations of a reference crystal or molecule in each functional, in our DFT code, 8 runs (2 to 36 atoms): 5 to 49 s each on 8 vCPUs (AMD EPYC).", "a search for forms and paths with the learned potential PET-OMat-S 1.0, which only proposes structures (191 atoms): 1,389 s on 8 vCPUs (Intel Xeon).", "a stretch of the search for the lowest path, which is many r²SCAN relaxations and elastic bands, in our DFT code (191 atoms): 465 s on one H100.", "r²SCAN single points at the full cutoff, on the fine mesh with a search for lower electronic states, and on the coarse mesh, in our DFT code, 3 runs (191 to 192 atoms): 41 s each on one H100.", "single points in PBEsol, RPBE, optB86b-vdW, in our DFT code, 2 runs (191 to 192 atoms): 13 to 17 s each on one H100.", "a search for single sites' forms with the learned potential PET-OMat-S 1.0, which only proposes structures, 2 runs (191 to 192 atoms): 244 to 1,089 s each on 4 vCPUs (AMD EPYC).", "r²SCAN relaxations of one site, in our DFT code, 2 runs (191 to 192 atoms): 166 to 811 s each on 8 vCPUs (AMD EPYC, AMD EPYC 9755)."]}